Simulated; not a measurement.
{"formula": "Fe3Co3Ni2", "space_group": "Immm", "property": "orbital make-up of the electronic states", "method": {"name": "r²SCAN, with Löwdin's projections of the states", "program": "our DFT code", "known_error": "In our tests on 61 crystals, our DFT code and VASP agreed within 0.05 eV on a centre and 1 point on a share nine times in ten, but another choice of orbitals often changes a share by 10 to 60% of itself, and typically moves a centre by 0.1 eV, or by 0.3 for an early metal's d and 0.7 for a metal's p."}, "notes": ["Our DFT code projects the states on free atoms' orbitals, made orthogonal by Löwdin's method, and our own script averages over energy, so counts and shares are approximate.", "A shell's centre is the mean energy of the middle 80% of its filled states, over all its element's atoms, and its marks are the means around their 10% and 90% points. Its count includes its share of the bonds, so a formally empty shell has one too.", "Energies are from the Fermi level, and states are counted down to −12 eV. A shell may have gaps between its marks, so its centre is a mean and needn't be a level. Weight in a distant band can pull a mark far out, and the centre too.", "Densities of states are of both spins, and are converged to about 5%, except beside narrow peaks and in dips. Those at the Fermi level are averaged over about 0.1 eV, so beside a steep edge they take in its tail.", "The rest of the states lies in shells that aren't named, such as most elements' outer s, or in no orbital, as between the atoms. Most metals' empty p shells aren't projected on, so their neighbours' counts and shares take in part of that weight.", "The remaining notes are on the crystal's structure and ground state.", "r²SCAN puts the magnetic metals Cr, Fe and Co too low in energy beside many of their compounds, so one that has been made can seem unstable, most of all where that element is among its competing phases.", "r²SCAN can give a metal moments that are too large, or that the real one lacks, and can choose the wrong order."], "values": {"filled_shells": {"Fe 3d": {"electrons_per_atom": 6.6, "centre_eV": -3.39, "lower_mark_eV": -5.3, "upper_mark_eV": -1.5}, "Co 3d": {"electrons_per_atom": 7.8, "centre_eV": -2.79, "lower_mark_eV": -4.9, "upper_mark_eV": -1.2}, "Ni 3d": {"electrons_per_atom": 8.8, "centre_eV": -2.27, "lower_mark_eV": -4.2, "upper_mark_eV": -0.7}}, "states_at_the_fermi_level_per_eV_per_atom": 0.43, "mean_states_per_eV_per_atom_in_ranges_from_the_fermi_level": {"−1.5 to 0 eV": 0.91, "−0.3 to 0 eV": 0.47, "0 to 0.3 eV": 0.37, "0 to 1.5 eV": 0.88}, "shares_at_the_fermi_level_percent": {"Ni 3d": 37, "Fe 3d": 22, "Co 3d": 17, "the rest": 23}, "states_at_the_fermi_level_per_eV_per_atom_of_its_element": {"Fe 3d": 0.26, "Co 3d": 0.2, "Ni 3d": 0.65}}, "structure": {"cell": {"a": 2.901, "b": 3.95, "c": 15.655}, "sites": [["Fe", "2a", 0, 0, 0], ["Fe", "4j", 0.5, 0, 0.3724], ["Co", "2c", 0.5, 0.5, 0], ["Co", "4j", 0.5, 0, 0.126], ["Ni", "4i", 0, 0, 0.2509]], "relaxed_in": "r²SCAN", "starting_structure": "a calculated one from the Alexandria database"}, "ground_state": {"method": "r²SCAN", "program": "our DFT code", "energy_above_hull_meV_per_atom": 38, "magnetic_order": "ferromagnetic"}, "notes_on_the_results": {"notes": ["Within 1.5 eV of the Fermi level the density of states, per eV and atom and averaged over about 0.1 eV, is highest (2.21) at the lower end of that range. Within 1.5 eV of the Fermi level it is lowest (0.35) at +0.20 eV."]}, "run_times": {"this_property": ["Our DFT code, r²SCAN single point with density of states (8 atoms, 12×12×12 k-mesh, 23×23×23 k-mesh for the density of states, spin-polarised): 3.1 min on 16 vCPUs (AMD EPYC)."]}}